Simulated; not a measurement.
{"formula": "KLi2CeCl6", "space_group": "R3", "property": "refractive index and optical absorption", "method": {"name": "r²SCAN+U by independent particles, moved to HSE06's gap, without excitons, local fields, phonons or spin–orbit coupling", "program": "dft", "known_error": "We have no test on magnets, and in our tests on 54 other crystals with direct gaps over 1.2 eV, it missed the refractive index measured below the gap by 3% on average."}, "notes": ["Spin–orbit coupling, which is left out, splits a partly filled f shell, and may change the gap and this spectrum markedly.", "The onsets share the error of HSE06's gap. We have no test on such magnets, and in our tests on 44 magnetic insulators of 3d metals HSE06 missed the measured gap by 0.7 eV on average.", "Coordinates of k are in the reciprocal axes of the conventional cell.", "The remaining notes are on the crystal's structure and ground state.", "In our tests on UO₂, CeO₂ and CeF₃, the gap in r²SCAN+U was about 1 to 3 eV too narrow (against the measured gaps in Chen and Kaltsoyannis, J. Phys. Chem. C 126, 11426, 2022; Lukens et al., Chemical Science, 2023; and Itoh et al., Journal of Luminescence, 2009).", "r²SCAN+U can choose the wrong magnetic order, or give one to a crystal that really has none."], "caution": "Some of these results are doubtful; see the notes after them.", "structure": {"cell": {"a": 6.928, "c": 18.214}, "sites": [["K", "3a", 0, 0, 0], ["Li", "3a", 0, 0, 0.2198], ["Li", "3a", 0, 0, 0.725], ["Ce", "3a", 0, 0, 0.5201], ["Cl", "9b", 0.0005, 0.3726, 0.4623], ["Cl", "9b", 0.0935, 0.7522, 0.2917]], "relaxed_in": "r²SCAN+U (U = 1 eV on Ce)", "starting_structure": "a calculated one from the Alexandria database"}, "values": {"refractive_index_at_long_wavelengths": 1.62, "electronic_permittivity": 2.62, "refractive_index_at_589_nm": 1.63, "refractive_index_at_589_nm_by_polarisation": {"across c": 1.64, "along c": 1.63}, "birefringence_at_long_wavelengths": 0.01, "birefringence_at_589_nm": 0.01, "abbe_number": 61, "onset_of_direct_absorption_at_1_per_μm_eV": 6.5, "onset_above_band_gap_eV": 1.65, "onset_of_direct_absorption_at_10_per_μm_eV": 6.77, "direct_absorption_at_589_nm_per_μm": 0, "efficiency_of_an_ideal_solar_cell_0.5_μm_thick_by_direct_absorption_percent": 0.0}, "ground_state": {"method": "r²SCAN+U", "program": "dft", "energy_above_hull_meV_per_atom": 53, "magnetic_order": "ferromagnetic", "kind_of_order_is_decided_in_this_method": false}, "notes_on_the_results": {"notes": ["Every transition is moved up by 2.71 eV, which makes the least direct gap 4.85 eV, as in HSE06. That is also its band gap.", "The transition across r²SCAN+U's least direct gap, at a point near k = (0.48, −0.33, 0.36), is forbidden or nearly so: its Kane energy 2|p|²/m is under 0.01 eV. No transition at that point up to 3.0 eV higher has a mean Kane energy of 1 eV.", "Direct absorption that is under 1 per μm, but can still matter in a thick piece, begins at the least direct gap of 4.85 eV.", "Up to 12 eV, the mean ε₂, smoothed by 0.1 eV, has peaks of 0.41 at 6.8 eV, 0.74 at 7.8 eV, 2.2 at 9.0 eV and 4.0 at 10.9 eV.", "The shift exceeds the gap that it corrects, so the strength of the absorption near the edge is uncertain. Where that absorption is strong, the index is uncertain too, even at long wavelengths. In a magnet one shift for all transitions is crude, and those within an ion's own shell, which colour many such crystals, are missing. r²SCAN+U misplaces the f levels of Ce, so the transitions from or to them are unreliable.", "The remaining notes are on the crystal's structure and ground state.", "The magnetic order is undecided, since the lowest states are too close to rank with confidence."]}, "run_times": {"this_property": ["HSE06 single point with band energies (10 atoms, 3×3×3 k-mesh, bands at 6 k-points, spin-polarised): 3.0 min on 16 vCPUs (Intel Xeon).", "r²SCAN+U single point with independent-particle optics, 2 runs (10 atoms, 196 k-points, spin-polarised): 57 s (1 k-point for the optics, 30 empty bands) and 7.6 min (59 empty bands, k·p interpolation between the k-points) on 16 vCPUs (Intel Xeon).", "Together these used 3.1 vCPU-hours."]}}